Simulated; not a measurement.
{"formula": "NaLaP4O12", "space_group": "P2_1/c", "property": "relaxed structure and formation energy", "method": {"name": "r²SCAN", "program": "dft", "known_error": "On oxides and halides in our tests, it missed measured formation enthalpies by 0.07 eV per atom and volumes by 1% on average. Its competing phases and elements may have used any of our builds. Put on one zero, their energies agreed within 0.13 meV per atom in nine of ten, but about one magnetic run in fifty ended in another state."}, "notes": ["A learned potential took the relaxation's first steps, and DFT finished it. No distortion of lower symmetry was looked for, except any that an order of spins or orbitals brings, so the crystal may be unstable against one.", "The hull is built from a list of measured and predicted phases of these elements, in the same method. Most of those were relaxed by a learned potential and then loosely by DFT, which in a few left the potential's cell as it was.", "A label such as P1 counts that element's sites, in the structure's order.", "The formation energy is relative to bcc Na, double hcp La, black P (measured enthalpies usually start from red P or else from white P, which lies higher) and O₂ molecules.", "Our list of phases has no other structure of this formula, so none was compared.", "The gap in r²SCAN is typically 20 to 30% too narrow, by our tests."], "structure": {"cell": {"a": 7.26, "b": 13.192, "c": 12.39, "beta": 125.45}, "sites": [["Na", "4e", 0.0664, 0.22, 0.0666], ["La", "4e", 0.4613, 0.2164, 0.9758], ["P", "4e", 0.005, 0.5988, 0.258], ["P", "4e", 0.1205, 0.6146, 0.735], ["P", "4e", 0.3355, 0.628, 0.1931], ["P", "4e", 0.4207, 0.0884, 0.6945], ["O", "4e", 0.0782, 0.5146, 0.7887], ["O", "4e", 0.082, 0.1437, 0.8985], ["O", "4e", 0.0953, 0.6216, 0.1703], ["O", "4e", 0.187, 0.6047, 0.4032], ["O", "4e", 0.1981, 0.164, 0.2914], ["O", "4e", 0.2133, 0.6901, 0.8436], ["O", "4e", 0.3095, 0.5795, 0.7149], ["O", "4e", 0.3107, 0.7102, 0.1029], ["O", "4e", 0.3372, 0.1599, 0.582], ["O", "4e", 0.3451, 0.523, 0.1316], ["O", "4e", 0.3514, 0.1075, 0.7848], ["O", "4e", 0.4792, 0.1333, 0.1629]], "relaxed_in": "r²SCAN", "before_relaxation": {"source": "a calculated one from the Materials Project", "space_group": "P2_1/c", "cell": {"a": 7.36, "b": 13.422, "c": 12.535, "beta": 125.66}, "sites": [["Na", "4e", 0.065, 0.221, 0.0647], ["La", "4e", 0.4646, 0.2205, 0.9778], ["P", "4e", 0.0064, 0.5998, 0.2583], ["P", "4e", 0.1161, 0.6137, 0.7338], ["P", "4e", 0.3365, 0.6259, 0.195], ["P", "4e", 0.4289, 0.0901, 0.7002], ["O", "4e", 0.0708, 0.5136, 0.7841], ["O", "4e", 0.0863, 0.1453, 0.8981], ["O", "4e", 0.0949, 0.6209, 0.1698], ["O", "4e", 0.1873, 0.6095, 0.4032], ["O", "4e", 0.1991, 0.1631, 0.2944], ["O", "4e", 0.2134, 0.686, 0.8454], ["O", "4e", 0.3018, 0.5797, 0.7113], ["O", "4e", 0.312, 0.7048, 0.1021], ["O", "4e", 0.343, 0.16, 0.5866], ["O", "4e", 0.3489, 0.5202, 0.138], ["O", "4e", 0.3664, 0.1111, 0.7927], ["O", "4e", 0.4814, 0.1344, 0.1608]]}}, "values": {"formation_energy_eV_per_atom": -2.655, "energy_above_hull_meV_per_atom": 0, "cohesive_energy_eV_per_atom": 5.58, "band_gap_eV": 6.1, "gap_is_direct": true, "least_direct_gap_eV": 6.1, "density_g_per_cm3": 3.28, "volume_Å3_per_atom": 13.43, "magnetic_order": "none", "dimensions_of_bonding": 3, "is_polar": false, "nearest_neighbours_Å": {"P–O": 1.49, "Na–O": 2.37, "La–O": 2.44}, "neighbours": {"Na": "9 O at 2.37 to 3.22 Å [1 more O at 3.47 Å]", "La": "8 O at 2.44 to 2.56 Å [LaO₈ square antiprism]", "P1, P2, P3 and P4": "4 O at 1.49 to 1.60 Å", "O1, O3, O7 and O10": "2 P at 1.59 to 1.60 Å (131 to 139° apart)", "O2, O4, O5, O8 and O9": "1 P at 1.49 to 1.50 Å, 1 Na at 2.37 to 2.58 Å and 1 La at 2.51 to 2.56 Å", "O6 and O11": "1 P at 1.49 Å, 1 La at 2.44 to 2.47 Å and 1 Na at 3.06 to 3.21 Å", "O12": "1 P at 1.49 Å, 1 La at 2.50 Å and 1 Na at 2.75 Å"}, "shortest_distances_of_other_pairs_Å": {"Na–P": 2.98, "Na–La": 3.64}, "lowest_mixture_of_other_formulas": [{"formula": "LaP3O9", "space_group": "C222_1", "share_of_atoms": 0.722, "formation_energy_eV_per_atom": -2.729, "structure_is_from": "the Materials Project"}, {"formula": "NaPO3", "space_group": "P-1", "share_of_atoms": 0.278, "formation_energy_eV_per_atom": -2.407, "structure_is_from": "the Materials Project"}], "energy_above_that_mixture_meV_per_atom": -16}, "notes_on_the_results": {"notes": ["Through its 9 O, Na shares faces with 2 La, edges with 1 La and 3 P, and corners with 4 P. Through its 8 O, La shares faces with 2 Na, an edge with 1 Na, and corners with 8 P. Through their 4 O, P1 and P3 each share an edge with 1 Na, and corners with 1 Na, 2 La and 2 P (P–O–P 131 to 139°). Through its 4 O, P2 shares corners with 2 Na, 2 La and 2 P (P–O–P 133 to 139°). Through its 4 O, P4 shares an edge with 1 Na, and corners with 2 La and 2 P (P–O–P 131 to 133°).", "The relaxed crystal is itself among the listed phases, one from the Materials Project, and the Materials Project or the COD lists a sample in its space group.", "No moments survive from a start with parallel spins.", "The band gap is direct, at a point near k = (0.33, 0, −0.33). The conduction bands are as low at the zone-boundary point k = (0.5, 0, 0), to within 0.01 eV. Here k is in the reciprocal axes of the conventional cell."]}, "run_times": {"relaxation_and_ground_state": ["The learned potential PET-MAD, first guess at the structure, which DFT may not use (72 atoms): 26 s on 4 vCPUs (AMD EPYC).", "r²SCAN single point, 2 runs (72 atoms): 25 s (12 k-points, spin-polarised) and 28 s (40 k-points) on 16 vCPUs (AMD EPYC).", "r²SCAN relaxation (72 atoms, 12 k-points, 7 steps): 25 s on 16 vCPUs (AMD EPYC).", "r²SCAN single point with band energies, 2 runs (72 atoms, 12 k-points): 31 s (bands at 28 k-points) and 55 s (bands at 54 k-points) on 16 vCPUs (AMD EPYC).", "Together these used 45 vCPU-minutes."]}}